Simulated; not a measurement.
{"formula": "GaSb", "space_group": "P4_2/mnm", "property": "spin–orbit splittings at the band edges", "method": {"name": "r²SCAN with spin–orbit coupling", "program": "dft", "known_error": "In our tests on 11 semiconductors with no atom heavier than tellurium, r²SCAN's split-off energies were typically 5% under the measured ones (in Carrier and Wei, arXiv:cond-mat/0403409), while its gaps are usually too narrow, and its spin splittings have had only one test against measurement (Sakano et al., arXiv:1205.3005)."}, "notes": ["The bands, and so the gap, were made self-consistent with spin–orbit coupling, with no atom moved.", "The crystal has an inversion, which with time reversal keeps every level twofold, so no band's spins are split.", "Coordinates of k are in the reciprocal axes of the conventional cell.", "The remaining notes are on the crystal's structure and ground state.", "With spin–orbit coupling a gap in r²SCAN+rVV10 is usually too narrow, so it needn't be nearer the real one than the gap without."], "caution": "Some of these results are doubtful; see the notes after them.", "values": {"r²SCAN_gap_without_the_coupling_eV": 0.43, "r²SCAN_gap_with_the_coupling_eV": 0.21, "valence_top_at": "Γ", "conduction_bottom_at": "near k = (0.49, 0.49, 0.5)", "valence_spin_splitting_meV": 0, "valence_spin_splitting_coefficient_α_eV_Å": 0, "conduction_spin_splitting_meV": 0, "conduction_spin_splitting_coefficient_α_eV_Å": 0}, "measured": ["Measured on GaSb (sphalerite, F-43m): band gap 0.7 eV.", "Measured on GaSb (F-43m): band gap 0.73 eV (298 K).", "Measured on GaSb (zincblende, F-43m): band gap 0.7 eV (300 K)."], "structure": {"cell": {"a": 7.459, "c": 4.32}, "sites": [["Ga", "4f", 0.1751, 0.1751, 0], ["Sb", "4g", 0.1829, 0.8171, 0]], "relaxed_in": "r²SCAN+rVV10", "starting_structure": "a calculated one from the Alexandria database"}, "ground_state": {"method": "r²SCAN+rVV10", "program": "dft", "energy_above_hull_meV_per_atom": 92, "magnetic_order": "none"}, "notes_on_the_results": {"notes": ["Without the coupling, the valence edge at Γ has three levels within 122 meV. With it, the second pair of levels there lies 71 meV lower than the first, and the third 574 meV lower. The closest fit to one threefold level has a split-off energy of 528 meV. That doesn't count as a value, since without the coupling another level lies only 258 meV beyond them, and may be among those pairs.", "Without the coupling, the conduction edge isn't a threefold level that lies clear of the other bands, so it gets no split-off energy.", "The remaining notes are on the crystal's structure and ground state.", "The crystal lies 92 meV per atom above another structure of this formula, one from the Materials Project in space group F-43m.", "In r²SCAN+rVV10, a gap as narrow as this crystal's is often half the real one, or less."]}, "run_times": {"this_property": ["r²SCAN single point, 2 runs (8 atoms): 7 s (54 k-points) and 10 s (160 k-points) on 4 vCPUs (AMD EPYC).", "r²SCAN single point with band energies, 2 runs (8 atoms, 90 k-points): 9 s (bands at 23 k-points) and 17 s (bands at 78 k-points) on 4 vCPUs (AMD EPYC).", "r²SCAN+SOC single point with band energies (8 atoms, 72 k-points, with a search for the band edges over many further k-points): 12 s on 16 vCPUs (AMD EPYC).", "Together these used 6.1 vCPU-minutes."]}}